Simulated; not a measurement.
{"formula": "In2CrS4", "space_group": "Imma", "property": "phonon spectrum", "method": {"name": "harmonic phonons by finite displacements in r²SCAN", "program": "The DFT code for the forces and phonopy 4.13 for the interpolation, with our own scripts for the force constants and sums", "known_error": "In our tests on crystals that r²SCAN makes magnetic metals, the highest optical frequency at Γ, without any longitudinal shift, was typically 4% from the measured one and at worst 19% (12 crystals), but it gave a stable ferromagnet (hcp Co) a large imaginary mode in two programs."}, "notes": ["The force constants are from frozen waves at 5 distinct wavevectors, on a superlattice that is at least 14 Å across.", "The electrons are smeared by 0.15 eV, which weakens any anomaly that comes from the Fermi surface.", "The sums over the modes are given whether or not the crystal survives to each temperature, and leave out anharmonicity, thermal expansion, the electrons' part and the spins' part.", "The k-points can move a metal's low modes far: in our tests a denser mesh raised one by half in one metal, and made a large imaginary one real in another.", "An instability that the Fermi surface causes between the calculated wavevectors could be missed, as could a weak one to a uniform strain.", "The Debye temperature is that of a Debye spectrum with the same mean frequency, and can lie far from the usual one, which rests on the sound waves.", "The dispersion's lines are in the reciprocal axes of the conventional cell, and run from Γ up to the wave that doubles the primitive cell. A point with * is interpolated, which is least sure for the lowest branches, and can make a real mode imaginary.", "Wavevectors q are in the reciprocal axes of the conventional cell.", "The remaining notes are on the crystal's structure and ground state.", "r²SCAN can give a metal moments that are too large, or that the real one lacks, and can choose the wrong order."], "caution": "Some of these results are doubtful; see the notes after them.", "values": {"has_imaginary_modes": false, "highest_frequency_cm-1": 357, "optical_frequencies_at_gamma_cm-1": [63, 68, 74, 74, 83, 83, 84, 88, 96, 102, 152, 156, 172, 174, 174, 180, 191, 197, 201, 203, 209, 221, 226, 228, 243, 252, 252, 257, 270, 275, 281, 282, 294, 296, 298, 301, 326, 337, 341], "frequencies_at_zone_boundary_cm-1": {"q = (1/2, 0, 1/2)": [41, 45, 64, 66, 67, 76, 81, 82, 89, 95, 104, 123, 144, 145, 147, 166, 176, 178, 179, 186, 198, 201, 210, 210, 221, 230, 235, 243, 245, 248, 269, 274, 277, 277, 292, 299, 306, 307, 311, 322, 337, 342], "q = (0, 1/2, 1/2)": [45, 49, 50, 52, 69, 83, 89, 90, 93, 97, 111, 121, 126, 145, 148, 163, 172, 176, 184, 193, 195, 205, 208, 220, 230, 232, 233, 235, 250, 256, 259, 272, 274, 281, 284, 294, 295, 307, 311, 325, 348, 352], "q = (0, 0, 1)": [56, 56, 59, 65, 73, 77, 84, 91, 103, 107, 108, 117, 131, 136, 147, 154, 176, 180, 180, 182, 192, 199, 205, 212, 216, 229, 241, 245, 255, 266, 268, 269, 274, 279, 286, 287, 296, 303, 311, 327, 348, 357], "q = (1/2, 1/2, 0)": [58, 58, 63, 63, 84, 84, 95, 95, 98, 98, 106, 106, 140, 140, 154, 154, 164, 164, 182, 182, 204, 204, 222, 222, 234, 234, 244, 244, 250, 250, 264, 264, 280, 280, 301, 301, 305, 305, 309, 309, 345, 345]}, "dispersion_cm-1": {"(ζ, 0, 0)": {"ζ = 0": [0, 0, 0, 63, 67, 74, 74, 83, 83, 84, 88, 96, 102, 152, 156, 172, 174, 174, 180, 191, 197, 201, 203, 209, 221, 226, 228, 243, 252, 252, 257, 270, 275, 281, 282, 294, 296, 298, 301, 326, 337, 341], "ζ = 1/2*": [41, 53, 68, 70, 74, 74, 77, 79, 91, 93, 100, 112, 135, 155, 163, 163, 169, 179, 184, 187, 187, 205, 210, 210, 221, 230, 236, 236, 251, 252, 269, 275, 275, 277, 296, 299, 302, 307, 311, 321, 335, 344], "ζ = 1": [56, 56, 59, 65, 73, 77, 84, 91, 103, 107, 108, 117, 131, 136, 147, 154, 176, 180, 180, 182, 192, 199, 205, 212, 216, 229, 241, 245, 255, 266, 268, 269, 274, 279, 286, 287, 296, 303, 311, 327, 348, 357]}, "(0, ζ, 0)": {"ζ = 0": [0, 0, 0, 63, 67, 74, 74, 83, 83, 84, 88, 96, 102, 152, 156, 172, 174, 174, 180, 191, 197, 201, 203, 209, 221, 226, 228, 243, 252, 252, 257, 270, 275, 281, 282, 294, 296, 298, 301, 326, 337, 341], "ζ = 1/2*": [39, 57, 57, 68, 70, 80, 82, 90, 91, 106, 107, 107, 120, 150, 159, 163, 164, 179, 188, 191, 195, 200, 208, 219, 228, 229, 234, 249, 249, 251, 266, 267, 273, 281, 283, 291, 295, 306, 315, 323, 347, 353], "ζ = 1": [56, 56, 59, 65, 73, 77, 84, 91, 103, 107, 108, 117, 131, 136, 147, 154, 176, 180, 180, 182, 192, 199, 205, 212, 216, 229, 241, 245, 255, 266, 268, 269, 274, 279, 286, 287, 296, 303, 311, 327, 348, 357]}, "(0, 0, ζ)": {"ζ = 0": [0, 0, 0, 63, 67, 74, 74, 83, 83, 84, 88, 96, 102, 152, 156, 172, 174, 174, 180, 191, 197, 201, 203, 209, 221, 226, 228, 243, 252, 252, 257, 270, 275, 281, 282, 294, 296, 298, 301, 326, 337, 341], "ζ = 1/2*": [35, 40, 66, 66, 66, 70, 73, 85, 88, 92, 101, 102, 119, 153, 158, 159, 172, 176, 185, 188, 196, 198, 205, 205, 216, 228, 235, 247, 249, 257, 263, 269, 276, 277, 285, 297, 297, 300, 302, 327, 344, 348], "ζ = 1": [56, 56, 59, 65, 73, 77, 84, 91, 103, 107, 108, 117, 131, 136, 147, 154, 176, 180, 180, 182, 192, 199, 205, 212, 216, 229, 241, 245, 255, 266, 268, 269, 274, 279, 286, 287, 296, 303, 311, 327, 348, 357]}}, "density_of_states": {"bin_width_cm-1": 20, "percent_of_modes": [0, 1, 4, 8, 11, 5, 2, 5, 6, 8, 7, 7, 7, 8, 8, 7, 2, 4]}, "mean_frequency_cm-1": 193, "mean_frequency_by_element_cm-1": {"In": 117, "Cr": 178, "S": 235}, "debye_temperature_of_the_mean_frequency_K": 371, "widest_gap_cm-1": 8, "branch_groups": [{"branches": 40, "range_cm-1": [0, 327], "kinetic_energy_percent": {"S": 55, "In": 30, "Cr": 15}}, {"branches": 2, "range_cm-1": [335, 357], "kinetic_energy_percent": {"S": 94}}], "zero_point_energy_meV_per_atom": 35.9, "vibrational_free_energy_meV_per_atom": {"50 K": 35, "100 K": 32, "200 K": 15, "298 K": -13, "600 K": -140, "1000 K": -366}, "vibrational_entropy_J_per_K_mol_atoms": {"50 K": 3.4, "100 K": 10.2, "200 K": 22.5, "298 K": 31.3, "600 K": 47.9, "1000 K": 60.5}, "isochoric_heat_capacity_J_per_K_mol_atoms": {"50 K": 6.2, "100 K": 13.9, "200 K": 20.8, "298 K": 22.9, "600 K": 24.4, "1000 K": 24.8}, "isochoric_specific_heat_at_298_K_J_per_g_K": 0.391, "mean_on_site_force_constant_N_per_m": {"In": 125, "Cr": 114, "S": 115}, "rms_displacement_along_one_axis_at_298_K_Å": {"In": 0.103, "Cr": 0.102, "S": 0.1}, "rms_displacement_along_one_axis_at_0_K_Å": {"In": 0.041, "Cr": 0.048, "S": 0.052}, "rms_displacement_by_axis_at_298_K_Å": {"In": {"a": 0.109, "b": 0.096, "c": 0.105}, "Cr": {"a": 0.101, "b": 0.093, "c": 0.11}, "S": {"a": 0.097, "b": 0.097, "c": 0.107}}}, "structure": {"cell": {"a": 7.289, "b": 7.524, "c": 11.145}, "sites": [["In", "4a", 0, 0, 0], ["In", "4e", 0, 0.25, 0.6387], ["Cr", "4c", 0.25, 0.25, 0.25], ["S", "8h", 0, 0.0293, 0.2369], ["S", "8i", 0.2463, 0.25, 0.0127]], "relaxed_in": "r²SCAN", "starting_structure": "a calculated one from the Materials Project"}, "ground_state": {"method": "r²SCAN", "program": "dft", "energy_above_hull_meV_per_atom": 45, "magnetic_order": "antiferromagnetic", "kind_of_order_is_decided_in_this_method": false}, "notes_on_the_results": {"notes": ["The zone's boundary is listed only where a wave doubles the cell. The softest mode there has 68% of its kinetic energy on In and 25% on S. In moves furthest.", "It's calculated as a metal, without LO–TO splitting, so if the real crystal has a gap, the top of each band of modes may be too low.", "The forces are those of its calculated antiferromagnetic order at 0 K.", "The remaining notes are on the crystal's structure and ground state.", "Learned potentials relaxed some other structures of this formula and put them higher, and DFT didn't calculate them, so one may still be lower.", "The magnetic order is undecided, since the lowest states are too close to rank with confidence.", "The ground state's bands, in r²SCAN, touch or overlap only slightly, and that functional can close a real gap."]}, "run_times": {"this_property": ["r²SCAN single point, 65 runs (spin-polarised): from 16 s (14 atoms, 128 k-points) to 93 s (28 atoms, 64 k-points) on 16 vCPUs (AMD EPYC), summing to 60 min.", "phonopy, phonon spectrum and thermal properties from given force constants (14 atoms): 3 s on 4 vCPUs (Intel Xeon).", "phonopy, phonon density of states from given force constants (14 atoms): 3 s on 4 vCPUs (Intel Xeon).", "phonopy, phonon dispersion from given force constants (14 atoms): 1 s on 4 vCPUs (Intel Xeon).", "Together these used 16 vCPU-hours."]}}